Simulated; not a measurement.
{"formula": "Rb2CeNp2S6", "space_group": "C2/m", "property": "Mössbauer parameters", "of": {"nucleus": "237Np"}, "method": {"name": "r²SCAN+rVV10", "program": "dft", "known_error": "In our tests its isomer shifts missed 6 measured ones by 6 mm/s on average, of a range of 92."}, "notes": ["The parameters are for atoms at rest. They are calculated with harder PAW data than usual. Velocities are for the γ ray of 59.54 keV. The coupling is eQVzz, for the ground level's tabulated quadrupole moment Q of +3886 mb (Stone, IAEA, INDC(NDS)-0833, 2021).", "The isomer shift is against NpAl₂, from the density at the nucleus by a straight line that is fitted to the measured shifts of 6 sites. So few sites, of which only one is in a metal, make the known error itself unsure. The one of Np(VI) was missed by 16 mm/s when it was left out of the fit. We haven't compared this nucleus's calculated couplings with measured ones.", "Spin–orbit coupling is left out, which can move the gradients at and beside Ce and Np. In our tests it moved some heavy elements' by next to nothing, and Bi's in Bi₂Se₃ by over half.", "The gradients are those of the magnetic state, whose order, uneven filling of the orbitals or slight distortion can give a site a gradient or an asymmetry that the structure's symmetry forbids.", "The remaining notes are on the crystal's structure and ground state.", "r²SCAN leaves the 4f electron of trivalent Ce at the Fermi level, which can make an insulator a metal. A partly filled 4f shell has several states in r²SCAN, and a calculation can end in one that is up to 0.1 eV per atom above the lowest.", "A partly filled 5f shell has several states in r²SCAN, and a calculation can end in one that is up to 0.1 eV per atom above the lowest, with another gap and another ranking of the magnetic orders.", "The ground state's moments on neptunium are the spins alone, without the orbital moments that spin–orbit coupling brings. The real moments on neptunium, and their order, may be quite different, or they may vanish.", "r²SCAN puts the filled 5f levels of neptunium too high and the empty ones too low, so the real gap may be much wider than r²SCAN's.", "With spin–orbit coupling a gap in r²SCAN+rVV10 is usually too narrow, so it needn't be nearer the real one than the gap without.", "r²SCAN+rVV10 can choose the wrong magnetic order, or give one to a crystal that really has none."], "caution": "The crystal's structure or ground state is in some doubt; see the notes after the results.", "structure": {"cell": {"a": 7.101, "b": 12.3, "c": 8.069, "beta": 106.96}, "sites": [["Rb", "4g", 0, 0.1669, 0], ["Ce", "2c", 0, 0, 0.5], ["Np", "4h", 0, 0.3342, 0.5], ["S", "4i", 0.2682, 0, 0.3096], ["S", "8j", 0.2286, 0.1679, 0.6895]], "relaxed_in": "r²SCAN+rVV10", "starting_structure": "a calculated one from the Alexandria database"}, "values": {"sites": {"Np": {"isomer_shift_mm_per_s": 14, "quadrupole_coupling_mm_per_s": null}}}, "ground_state": {"method": "r²SCAN+rVV10", "program": "dft", "energy_above_hull_meV_per_atom": 25, "magnetic_order": "ferromagnetic", "kind_of_order_is_decided_in_this_method": false}, "notes_on_the_results": {"notes": ["At Np the calculation gives a quadrupole coupling eQVzz of +37.36 mm/s, from Vzz = +19.1 at 60° to its shortest bond (to S) and η = 0.06, with Vzz in 10²¹ V/m².", "No quadrupole coupling is given as a value, since the f shell may be partly filled, and this calculation can't be relied on for which of its orbitals are filled.", "No hyperfine field is given, since at Np it usually comes mostly from the 5f electrons' orbital moment, which needs spin–orbit coupling.", "The remaining notes are on the crystal's structure and ground state.", "The magnetic order is undecided, since the lowest states are too close to rank with confidence."]}, "run_times": {"this_property": ["r²SCAN+rVV10 single point with electric field gradients (11 atoms, 108 k-points, spin-polarised, 800 eV cutoff): 1.7 min on 16 vCPUs (AMD EPYC)."]}}